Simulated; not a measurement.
{"formula": "Sr2FeSbO6", "space_group": "P-1", "property": "magnetic ground state among collinear orders", "method": {"name": "r²SCAN+U (U = 2.5 eV on Fe)", "program": "dft", "known_error": "On oxides and halides with a U in our tests, it told rightly whether a magnet has a net moment or is an antiferromagnet in 158 of 184, missed measured ordered moments by 0.3 μB on average, and gave an order to 10 of 11 that really have none. Its competing phases and elements may have used any of our builds. Put on one zero, their energies agreed within 0.13 meV per atom in nine of ten, but about one magnetic run in fifty ended in another state."}, "notes": ["The moments are spins alone, and a site's is that within a sphere whose radius is about 0.4 of its atom's shortest bond.", "A label such as O1 counts that element's sites, in the structure's order.", "The values with spin–orbit coupling rest on a further run, with no atom moved and the spins started along c. All the others leave it out.", "The crystal's structure is within 0.1 Å of space group C2/m.", "In our tests on oxides, the gap in r²SCAN with a U missed measured ones by 0.5 eV on average, and was about as often too wide as too narrow."], "caution": "Some of these results are doubtful; see the notes after them.", "values": {"magnetic_order": "antiferromagnetic", "kind_of_order_is_decided_in_this_method": true, "net_moment_μB_per_formula_unit": 0.0, "site_moments_μB": {"Fe": [4.01, -4.01], "O1": [0.08, -0.08], "O3": [0.06, -0.06], "O2": [0.08, -0.08]}, "with_spin_orbit": {"sizes_of_spin_moments_μB": {"Fe": 4.01}}, "without_it_on_the_same_k_points": {"sizes_of_spin_moments_μB": {"Fe": 4.01}}, "list_of_orders": [{"order": "the ground state's order (spins opposed in 2/3 of the Fe–Fe pairs at 5.59 Å)", "energy_meV_per_magnetic_atom": -43}, {"order": "spins opposed in all of the Fe–Fe pairs at 5.59 Å", "energy_meV_per_magnetic_atom": -32}, {"order": "spins opposed in 1/3 of the Fe–Fe pairs at 5.59 Å", "energy_meV_per_magnetic_atom": -30}, {"order": "parallel spins", "energy_meV_per_magnetic_atom": 0}]}, "structure": {"cell": {"a": 5.601, "b": 5.602, "c": 5.603, "alpha": 89.69, "beta": 60.04, "gamma": 60.01}, "sites": [["Sr", "2i", 0.4976, 0.7527, 0.2524], ["Fe", "1a", 0, 0, 0], ["Sb", "1g", 0, 0.5, 0.5], ["O", "2i", 0.0017, 0.7751, 0.7185], ["O", "2i", 0.0483, 0.6964, 0.2009], ["O", "2i", 0.4956, 0.2267, 0.2776]], "relaxed_in": "r²SCAN+U (U = 2.5 eV on Fe)", "starting_structure": "a calculated one from the Alexandria database"}, "ground_state": {"method": "r²SCAN+U", "program": "dft", "energy_above_hull_meV_per_atom": 0}, "notes_on_the_results": {"notes": ["By their coarse meshes of k-points, the list's energies can be several meV off.", "The crystal's relaxation began in space group R-3 with 10 atoms in the primitive cell, and didn't keep that symmetry.", "Spins are opposed in 3/5 of the Fe–Fe pairs at 5.60 Å and in all at 5.64 Å. The spins form alternating (100) layers, 4.0 Å apart.", "This is the lowest state found from five collinear starts. The list's distances and energies, per Fe, are from rougher runs with fewer k-points, on the structure relaxed from parallel spins. With the two compared states relaxed and with the full k-points, this state lies 45 meV per Fe below parallel spins. The list leaves out the state without moments, which lies at +3022."]}}